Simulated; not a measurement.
{"formula": "AsSF", "space_group": "P2_1/m", "property": "point defect", "of": {"defect": "interstitial H"}, "method": {"name": "r²SCAN+rVV10 supercell at one k-point, searched from several starting structures in PBEsol, corrected for its size, and set against HSE06's band edges", "program": "VASP 6.6.1, with our DFT code for the band edges and the permittivity, and pydefect 0.10.1 for the correction"}, "notes": ["Charges from +1 to −3 were calculated, in a supercell of 48 atoms whose images lie 10.4 Å apart. There, at one mean-value k-point, away from Γ, VASP relaxed 18 defect structures with PBEsol, and then, with r²SCAN+rVV10, the best at each charge that the defect held. A relaxation stops, often at its first step in the second functional, once it is predicted to gain under 4 meV more in the first or 8 meV in the second, and that gain is counted. One that runs out of steps may have up to 50 meV left. The size correction (after Kumagai and Oba) uses a static permittivity of 3.9 to 9.7 by axis.", "Only its likeliest places were calculated, so a lower one may have been missed. Only the nearest neighbours are listed, so longer bonds may be left out.", "The remaining notes are on the crystal's structure and ground state.", "The gap in r²SCAN+rVV10 is typically 20 to 30% too narrow, by our tests."], "caution": "Some of these results are doubtful; see the notes after them.", "values": {"stable_charges": null, "transition_levels": null, "formation_energy_with_fermi_level_at_valence_band_top_eV": null, "formation_energy_with_fermi_level_in_mid_gap_eV": null}, "structure": {"cell": {"a": 4.668, "b": 3.266, "c": 8.117, "beta": 92.7}, "sites": [["As", "2e", 0.2366, 0.25, 0.1702], ["S", "2e", 0.764, 0.25, 0.6393], ["F", "2e", 0.6166, 0.25, 0.1407]], "relaxed_in": "r²SCAN+rVV10", "starting_structure": "a calculated one from the Alexandria database"}, "ground_state": {"method": "r²SCAN+rVV10", "program": "our DFT code", "energy_above_hull_meV_per_atom": 54, "magnetic_order": "none"}, "notes_on_the_results": {"notes": ["The band edges are HSE06's, by our DFT code, 3.4 eV apart. Aligned by the mean electrostatic potential, HSE06's valence-band top lies 0.31 eV below r²SCAN+rVV10's, and its conduction-band bottom 0.32 eV above r²SCAN+rVV10's, whose gap is 2.82 eV with the supercell's settings. Unless it is said below, a deep level stays put while those edges move, so its depth changes by that edge's shift.", "The defect's levels aren't settled, since at a charge of −3 the whole cell rearranged. Started from the same rearrangement, the perfect supercell gains nothing that matters in PBEsol, so the rearrangement is the defect's own, and reaches too far for this cell.", "The study goes on without counting those runs of the defect, so none of the numbers below is settled. As the Fermi level rises through the gap, the defect's charge goes from +1 to −1, then −2. (+1/−1) lies 1.62 eV above the valence-band top and 1.82 eV below the conduction-band bottom. It takes more than one electron at once, but there the charge 0 lies 0.03 eV higher, so near that a negative U isn't shown. (−1/−2) lies 3.29 eV above the valence-band top and 0.16 eV below the conduction-band bottom. A missing state could only deepen the donor level.", "At a charge of +1, it has 1 F at 1.01 Å. At a charge of −1, it has 1 As at 1.52 Å, and one As atom has moved 0.9 Å towards it. At a charge of −2, with one unpaired electron and 88% of the atoms' spin on two As and two S, it has 1 As at 1.52 Å, and one F atom has moved 0.9 Å off its site.", "Formation energy, not settled: 1.53 eV with the Fermi level in mid-gap (0.01 eV at the valence-band top and −0.35 eV at the conduction-band bottom), under the conditions of growth that favour the defect most, with a chemical potential, counted from the element at 0 K, of −0.71 eV for H, in equilibrium with H₂ gas at 1000 K and 1 bar. Steam and other gaseous compounds are counted only as solids at 0 K, so in a crystal that hydrogen reduces easily the true energy is higher. Where the energy is below zero, the defect would form until it had moved the Fermi level. From H₂ gas at 1000 K and 1 bar, whatever else that would form, H⁺ costs 0.01 eV with the Fermi level at the valence-band top.", "At a charge of +1 the defect can capture an electron from the conduction-band bottom, which frees 1.80 eV. Its luminescence isn't settled, since its levels aren't, so these numbers are only for information. The atoms then move, by 6.4 amu^½ Å in mass-weighted distance, and give 0.88 eV to phonons, so the emission peaks at 0.92 eV. Of that relaxation, 0.09 eV is the correction for the cell's size, mostly for the ions' polarisation beyond it. The motion and its forces are only those within the cell. By the forces that set off that motion, the phonons' mean energy is 36 meV, and so the Huang–Rhys factor is 24. That makes the band 0.42 eV wide at half its height in the cold, and 0.54 eV at 300 K. The two states' parabolas cross 0.24 eV up, which is the classical barrier to capture without light. Any error in HSE06's gap passes into these energies. This capture is at the level (+1/0), 1.65 eV above the valence-band top and 1.80 eV below the conduction-band bottom. That isn't among the levels above, since the state at a charge of 0 misses being stable by 0.03 eV where it comes nearest. In that state, with one unpaired electron and 71% of the atoms' spin on one As, it has 1 F at 0.98 Å, and one F atom has moved 0.8 Å towards it.", "At a charge of 0 and −3 at least one starting structure didn't settle, or rearranged the whole cell, and is left out. That near the conduction-band bottom, and at so high a charge, (−1/−2) may not lie in the gap at all, given the error of the correction for the cell's size.", "These further numbers aren't settled. Another state at a charge of −3 isn't counted, since the whole cell rearranged. If it is counted, then by r²SCAN+rVV10's own states, at +1, 0, −1, −2 and −3, (−1/−3) lies 0.23 eV below the conduction-band bottom.", "The remaining notes are on the crystal's structure and ground state.", "The crystal's relaxation began in space group P-1 with 6 atoms in the primitive cell, and ended within 0.03 Å of the higher symmetry of space group P2_1/m.", "Started from a learned potential's guess instead, DFT relaxes the crystal into another form, with space group C2/m and 20.57 Å³ per atom, which is 5 meV per atom lower."], "on_the_method": {"known_error": "This sort of defect wasn't checked systematically, but donors' levels deeper than 0.1 eV were 0.4 eV from measured ones on average, and anion vacancies' 0.6 eV; formation energies were 0.5 eV off for Schottky and Frenkel pairs, nearly all in halides, and a like calculation of neutral oxygen vacancies was 0.8 eV off."}}, "run_times": {"this_property": ["Our DFT code, r²SCAN single point, 2 runs (6 atoms): 9 s (80 k-points) and 17 s (324 k-points) on 4 vCPUs (AMD EPYC).", "Our DFT code, r²SCAN single point with band energies, 3 runs (6 atoms, 80 k-points): from 10 s (bands at 75 k-points) to 12 s (bands at 60 k-points) on 4 vCPUs (AMD EPYC), summing to 33 s.", "Our DFT code, HSE06 single point with band energies (6 atoms, 80 k-points, bands at 6 k-points): 47 s on 16 vCPUs (AMD EPYC).", "Our DFT code, r²SCAN single point with band energies (6 atoms, 144 k-points, bands at 4 k-points): 13 s on 4 vCPUs (Intel Xeon).", "Our DFT code, r²SCAN DFPT Γ-point phonons, permittivity and Born charges with their ground state (6 atoms, 120 k-points, further k-points of its own for the field's response): 19 s on 16 vCPUs (AMD EPYC).", "pydefect, finite-size charge corrections, 22 runs: 1 to 3 s each on 4 vCPUs (AMD EPYC), summing to 42 s.", "Its runs, timed or not, include those on the perfect crystal, and any on an element, but not those behind its hull of competing phases."]}}